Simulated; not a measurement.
{"material": "amorphous Al₀.₆Mg₀.₄O₁.₃ on monolayer WS₂", "family": "amorphous insulators on monolayer channels", "design": {"channel": "WS2", "host": "Al", "guest": "Mg", "share": 0.4, "nitrogen": 0}, "what": "one cell of amorphous Al₀.₆Mg₀.₄O₁.₃", "formula": "Al34Mg23O74", "method": "Quenched from the melt with the learned potential PET-MAD, which also gave the vibrations, and relaxed with its cell in r²SCAN (our DFT code). The gap with vibrations is from one snapshot, so its difference from the gap at rest is noisy. A gap is at Γ. It passes over one filled level for every 20 anions, and up to as many empty ones that are spread over fewer than ten atoms. The optical permittivity is from r²SCAN in VASP.", "check_against_measurements": {"summary": "This method failed its check, against 20 barriers for holes by photoemission on MoS₂ and WS₂ of one or more layers. A change of insulator was 1.31 eV off (root mean square), where 0.5 was allowed and predicting no change gives 1.28. The values were 1.0 eV off, and the worst, one each of TiO₂ and ZnO, 2.5 eV. Three changes of channel on silica were 0.95 eV off, against 0.57. Six conduction edges by internal photoemission were from 0.4 eV too low to 1.4 eV too high. These figures are from before hydrogen was tethered to the anions in the melt. The channel's gap, which the barrier for electrons subtracts, is unchecked, as are the density, the permittivity and the bonds.", "properties": {}}, "caveats": ["By our own rule, a cell is partly crystallised if its cations' strongest Bragg peak is over half a perfect crystal's. Glassy ones have 0.15 to 0.4 of it, and some lie between.", "The hybrid's gaps of these glasses can miss those of real films by about 2 eV either way. Silica's is 9.9 eV against a measured 8.9 (Afanas'ev and Stesmans, 2000)."], "quench_ps": 13.8, "partly_crystallised": false, "density_g_cm3": 2.78, "optical_permittivity_zz": 2.645, "gap_ev": {"r2scan": 3.975, "hse06": 5.029, "dielectric_dependent_pbe0": 7.022, "dielectric_dependent_pbe0_with_vibrations": 6.834}, "cations": {"Al": {"anions_around": 4.206, "median_bond_angstrom": 1.775}, "Mg": {"anions_around": 4.522, "median_bond_angstrom": 2.024}}, "largest_force_left_ev_angstrom": 0.042, "structure_from_learned_potential": {"lattice_angstrom": [[11.671, 0.0, 0.0], [0.0, 11.671, 0.0], [0.0, 0.0, 11.671]], "sites_fractional": [["O", 0.7376, 0.4533, 0.3679], ["O", 0.386, 0.6973, 0.6347], ["O", 0.0153, 0.3961, 0.9908], ["Al", 0.3622, 0.1382, 0.3773], ["Al", 0.6455, 0.8552, 0.8846], ["Mg", 0.6294, 0.7685, 0.6654], ["O", 0.9846, 0.9339, 0.054], ["O", 0.9022, 0.0005, 0.5272], ["Al", 0.007, 0.163, 0.7552], ["O", 0.6555, 0.0671, 0.5932], ["Al", 0.927, 0.159, 0.2432], ["Mg", 0.3779, 0.8483, 0.7568], ["O", 0.2996, 0.0021, 0.8106], ["Al", 0.2272, 0.7336, 0.6062], ["Mg", 0.0158, 0.8014, 0.9261], ["O", 0.9869, 0.5184, 0.3741], ["Mg", 0.952, 0.8323, 0.5684], ["Mg", 0.8515, 0.5466, 0.4712], ["O", 0.7813, 0.8683, 0.6535], ["Al", 0.5129, 0.2107, 0.934], ["Al", 0.5433, 0.6402, 0.3375], ["Al", 0.0128, 0.3694, 0.362], ["O", 0.4392, 0.5446, 0.7865], ["Mg", 0.1116, 0.1657, 0.4954], ["O", 0.3395, 0.1057, 0.2309], ["O", 0.9946, 0.6087, 0.0989], ["Al", 0.0503, 0.6119, 0.6944], ["O", 0.6112, 0.1446, 0.8379], ["O", 0.2381, 0.8787, 0.6497], ["O", 0.8645, 0.1014, 0.7459], ["O", 0.9542, 0.5198, 0.626], ["O", 0.7378, 0.4031, 0.1286], ["O", 0.2392, 0.5042, 0.9197], ["O", 0.0564, 0.0921, 0.8763], ["O", 0.7675, 0.966, 0.8781], ["Mg", 0.2958, 0.7333, 0.276], ["O", 0.3374, 0.737, 0.8765], ["Al", 0.7242, 0.2609, 0.0774], ["Mg", 0.0439, 0.692, 0.4118], ["Al", 0.9657, 0.9941, 0.3912], ["O", 0.8752, 0.7161, 0.4592], ["O", 0.0736, 0.7143, 0.5829], ["Al", 0.4602, 0.5445, 0.0989], ["Al", 0.8601, 0.9477, 0.7586], ["O", 0.0938, 0.3734, 0.2319], ["O", 0.9976, 0.6365, 0.8335], ["O", 0.7237, 0.9028, 0.4061], ["O", 0.7111, 0.1617, 0.3908], ["O", 0.6403, 0.8777, 0.0296], ["Al", 0.9564, 0.3713, 0.6094], ["O", 0.7647, 0.4956, 0.883], ["Mg", 0.1358, 0.9688, 0.7588], ["O", 0.5995, 0.9929, 0.2365], ["O", 0.1545, 0.7681, 0.02], ["Al", 0.4256, 0.7412, 0.4901], ["Mg", 0.5449, 0.0546, 0.7176], ["O", 0.6765, 0.719, 0.8232], ["O", 0.411, 0.4147, 0.6105], ["Mg", 0.207, 0.9157, 0.4268], ["O", 0.9713, 0.3086, 0.745], ["O", 0.8675, 0.7868, 0.2175], ["Al", 0.7569, 0.1248, 0.8556], ["O", 0.4743, 0.5829, 0.4636], ["O", 0.5618, 0.5342, 0.9791], ["Al", 0.3076, 0.3784, 0.9711], ["O", 0.4593, 0.7649, 0.3332], ["O", 0.3693, 0.2878, 0.356], ["O", 0.4863, 0.0739, 0.4306], ["Al", 0.7603, 0.3093, 0.4126], ["Al", 0.2759, 0.9902, 0.1656], ["O", 0.5397, 0.8277, 0.533], ["O", 0.221, 0.8894, 0.2548], ["Al", 0.4506, 0.3178, 0.7232], ["Mg", 0.6682, 0.4028, 0.6218], ["O", 0.8028, 0.2349, 0.9463], ["Mg", 0.3376, 0.2797, 0.1866], ["O", 0.8165, 0.3597, 0.5508], ["Mg", 0.8914, 0.3661, 0.887], ["Mg", 0.2924, 0.0836, 0.644], ["O", 0.2758, 0.759, 0.4583], ["Al", 0.3208, 0.0222, 0.9539], ["Al", 0.703, 0.502, 0.0196], ["Al", 0.7898, 0.7752, 0.3494], ["O", 0.87, 0.015, 0.2772], ["O", 0.3846, 0.4177, 0.0953], ["O", 0.5812, 0.2635, 0.0503], ["O", 0.3983, 0.3011, 0.871], ["Mg", 0.0764, 0.5509, 0.9629], ["O", 0.7787, 0.1587, 0.1691], ["O", 0.0418, 0.1174, 0.3515], ["O", 0.9919, 0.8791, 0.7669], ["Al", 0.0825, 0.3107, 0.0921], ["Al", 0.5895, 0.5232, 0.819], ["O", 0.2233, 0.282, 0.0501], ["Al", 0.7555, 0.9694, 0.5394], ["Mg", 0.8128, 0.9026, 0.0602], ["O", 0.7433, 0.6073, 0.1191], ["O", 0.2011, 0.0422, 0.0455], ["O", 0.5892, 0.3732, 0.7652], ["Mg", 0.0696, 0.5415, 0.2268], ["O", 0.8909, 0.2857, 0.3268], ["Mg", 0.079, 0.8058, 0.1722], ["O", 0.2027, 0.6119, 0.7105], ["O", 0.6892, 0.664, 0.3301], ["O", 0.4344, 0.1759, 0.6659], ["O", 0.5411, 0.8962, 0.7788], ["O", 0.0459, 0.8718, 0.4165], ["O", 0.1158, 0.1146, 0.6592], ["O", 0.8591, 0.7585, 0.9786], ["O", 0.6153, 0.5691, 0.6591], ["Al", 0.3052, 0.5995, 0.8226], ["Al", 0.7228, 0.0621, 0.2753], ["Al", 0.4609, 0.5585, 0.6307], ["O", 0.0521, 0.3217, 0.5022], ["Al", 0.7029, 0.5185, 0.2393], ["O", 0.4433, 0.0922, 0.9925], ["O", 0.6002, 0.3104, 0.4958], ["Mg", 0.5511, 0.9159, 0.3812], ["O", 0.3618, 0.9041, 0.0597], ["O", 0.0112, 0.1766, 0.1153], ["O", 0.3686, 0.6655, 0.1183], ["O", 0.2574, 0.0784, 0.4719], ["O", 0.139, 0.6789, 0.2745], ["Al", 0.0531, 0.0623, 0.0218], ["Al", 0.5933, 0.1582, 0.4904], ["O", 0.545, 0.5353, 0.2281], ["Mg", 0.8268, 0.6527, 0.8529], ["Al", 0.8692, 0.6834, 0.1079], ["Mg", 0.4542, 0.3909, 0.4507], ["Al", 0.3041, 0.7621, 0.0203], ["Mg", 0.5259, 0.9753, 0.0918]]}, "structure_after_r2scan": {"lattice_angstrom": [[11.723, 0.202, -0.013], [0.202, 11.555, -0.111], [-0.013, -0.111, 11.735]], "sites_fractional": [["O", 0.7375, 0.453, 0.3659], ["O", 0.3894, 0.7005, 0.6362], ["O", 0.0136, 0.3959, 0.9925], ["Al", 0.3608, 0.1383, 0.3785], ["Al", 0.6401, 0.8626, 0.8784], ["Mg", 0.6327, 0.7705, 0.6631], ["O", 0.969, 0.9436, 0.0364], ["O", 0.9029, 0.003, 0.5248], ["Al", 0.0015, 0.1627, 0.7511], ["O", 0.6561, 0.0734, 0.5909], ["Al", 0.927, 0.1537, 0.2403], ["Mg", 0.3753, 0.849, 0.7597], ["O", 0.2939, 0.0038, 0.8154], ["Al", 0.2297, 0.734, 0.6063], ["Mg", 0.0141, 0.8038, 0.9301], ["O", 0.9839, 0.5164, 0.3716], ["Mg", 0.9562, 0.8337, 0.5692], ["Mg", 0.8507, 0.5471, 0.4715], ["O", 0.7832, 0.8715, 0.65], ["Al", 0.5085, 0.2084, 0.9368], ["Al", 0.5486, 0.6399, 0.3399], ["Al", 0.012, 0.3654, 0.3604], ["O", 0.4404, 0.5454, 0.7897], ["Mg", 0.1095, 0.1614, 0.4937], ["O", 0.3348, 0.1005, 0.2337], ["O", 0.0059, 0.6148, 0.1019], ["Al", 0.0547, 0.6128, 0.6946], ["O", 0.605, 0.1421, 0.8373], ["O", 0.2372, 0.8806, 0.651], ["O", 0.8609, 0.1022, 0.7452], ["O", 0.9575, 0.523, 0.6261], ["O", 0.7364, 0.4017, 0.1249], ["O", 0.2392, 0.5062, 0.9213], ["O", 0.0561, 0.0992, 0.8728], ["O", 0.7634, 0.968, 0.8725], ["Mg", 0.2998, 0.7272, 0.2793], ["O", 0.3345, 0.7395, 0.879], ["Al", 0.7227, 0.2575, 0.0769], ["Mg", 0.044, 0.6856, 0.4139], ["Al", 0.9668, 0.9903, 0.39], ["O", 0.8758, 0.7162, 0.4666], ["O", 0.0783, 0.7118, 0.5825], ["Al", 0.4623, 0.5433, 0.0998], ["Al", 0.8594, 0.9473, 0.7572], ["O", 0.0957, 0.3666, 0.2333], ["O", 0.0001, 0.6358, 0.8339], ["O", 0.7262, 0.9054, 0.4057], ["O", 0.7128, 0.1626, 0.3876], ["O", 0.6347, 0.8876, 0.0223], ["Al", 0.9565, 0.3735, 0.6089], ["O", 0.7636, 0.4968, 0.882], ["Mg", 0.1341, 0.9691, 0.7601], ["O", 0.6019, 0.9912, 0.2365], ["O", 0.1538, 0.7743, 0.0248], ["Al", 0.4287, 0.743, 0.4922], ["Mg", 0.5423, 0.0565, 0.7104], ["O", 0.6839, 0.7281, 0.8186], ["O", 0.4108, 0.4176, 0.6119], ["Mg", 0.2068, 0.9142, 0.4248], ["O", 0.9658, 0.3101, 0.743], ["O", 0.8848, 0.7757, 0.232], ["Al", 0.7514, 0.1278, 0.8518], ["O", 0.4795, 0.5826, 0.464], ["O", 0.5638, 0.5343, 0.9802], ["Al", 0.3079, 0.3796, 0.9743], ["O", 0.4604, 0.7652, 0.3353], ["O", 0.3682, 0.2887, 0.3557], ["O", 0.4886, 0.0768, 0.4292], ["Al", 0.7624, 0.3093, 0.4106], ["Al", 0.2673, 0.9871, 0.1676], ["O", 0.5427, 0.8278, 0.5317], ["O", 0.2189, 0.883, 0.2543], ["Al", 0.45, 0.3189, 0.7238], ["Mg", 0.6689, 0.4016, 0.6215], ["O", 0.7988, 0.2356, 0.9443], ["Mg", 0.3381, 0.2772, 0.1867], ["O", 0.818, 0.3628, 0.5482], ["Mg", 0.8907, 0.3637, 0.8889], ["Mg", 0.2878, 0.0826, 0.6467], ["O", 0.2797, 0.7589, 0.4606], ["Al", 0.3132, 0.0267, 0.9582], ["Al", 0.7061, 0.5058, 0.0197], ["Al", 0.7946, 0.7734, 0.3537], ["O", 0.8724, 0.0113, 0.2767], ["O", 0.3864, 0.4174, 0.0972], ["O", 0.5801, 0.2532, 0.0542], ["O", 0.4005, 0.3058, 0.8719], ["Mg", 0.076, 0.5482, 0.9624], ["O", 0.779, 0.1531, 0.1662], ["O", 0.044, 0.1098, 0.3487], ["O", 0.9925, 0.8782, 0.7659], ["Al", 0.0827, 0.308, 0.0919], ["Al", 0.5897, 0.5167, 0.8208], ["O", 0.2247, 0.2835, 0.0496], ["Al", 0.7584, 0.973, 0.5383], ["Mg", 0.8046, 0.913, 0.0399], ["O", 0.7526, 0.6066, 0.1213], ["O", 0.1918, 0.0412, 0.0487], ["O", 0.5904, 0.3686, 0.7627], ["Mg", 0.0726, 0.5354, 0.2284], ["O", 0.892, 0.2827, 0.325], ["Mg", 0.0821, 0.7859, 0.1802], ["O", 0.2071, 0.6133, 0.7117], ["O", 0.693, 0.666, 0.3304], ["O", 0.426, 0.1767, 0.6679], ["O", 0.5362, 0.8992, 0.7729], ["O", 0.0487, 0.8668, 0.4184], ["O", 0.1106, 0.1122, 0.656], ["O", 0.8594, 0.7568, 0.9834], ["O", 0.615, 0.5675, 0.6647], ["Al", 0.3049, 0.6001, 0.8263], ["Al", 0.725, 0.0583, 0.2733], ["Al", 0.4626, 0.5598, 0.6349], ["O", 0.0512, 0.3206, 0.5004], ["Al", 0.7075, 0.5181, 0.2377], ["O", 0.4327, 0.0982, 0.9963], ["O", 0.5999, 0.3137, 0.4949], ["Mg", 0.5539, 0.915, 0.3804], ["O", 0.3592, 0.9067, 0.061], ["O", 0.0077, 0.1788, 0.1139], ["O", 0.3684, 0.6664, 0.1182], ["O", 0.2593, 0.077, 0.4723], ["O", 0.1483, 0.6656, 0.2835], ["Al", 0.046, 0.0648, 0.0155], ["Al", 0.5954, 0.1613, 0.4847], ["O", 0.5506, 0.5385, 0.2254], ["Mg", 0.8287, 0.6533, 0.8532], ["Al", 0.8744, 0.6853, 0.112], ["Mg", 0.4512, 0.3934, 0.4516], ["Al", 0.3026, 0.7654, 0.0228], ["Mg", 0.5197, 0.982, 0.096]]}, "run_times": ["r²SCAN and HSE06 on the channel in our DFT code, 2 runs (3 to 12 atoms): 22 to 28 s each on 16 vCPUs (AMD EPYC, Intel Xeon).", "melt, quench and vibrations of the glass with PET-MAD, 6 runs (131 atoms): 1,795 to 3,274 s each on 4 vCPUs (AMD EPYC, Intel Xeon).", "r²SCAN relaxation of the glass in our DFT code, 6 runs (131 atoms): 74 to 202 s each on 16 vCPUs (AMD EPYC, Intel Xeon).", "levels of the glass in our DFT code, once with HSE06 and twice with dielectric-dependent PBE0, 6 runs (131 atoms): 227 to 406 s each on 16 vCPUs (AMD EPYC).", "melt and quench of the film with PET-MAD, 16 runs (150 atoms): 1,201 to 4,047 s each on 4 vCPUs (AMD EPYC, Intel Xeon).", "relaxation of the sheet on the film with PET-MAD and D3, 16 runs (186 atoms): 597 to 1,230 s each on 4 vCPUs (AMD EPYC).", "r²SCAN+rVV10 relaxation of the stack in our DFT code, 16 runs (186 atoms): 49 to 216 s each on 16 vCPUs (AMD EPYC, Intel Xeon)."]}